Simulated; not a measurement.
{"formula": "Cu3Rh3S8", "space_group": "R-3m", "property": "Bader charges", "method": {"name": "r²SCAN, with Bader's analysis of the density", "program": "our DFT code", "known_error": "In our tests on over 100 crystals, our DFT code's and VASP's mean charges of an element differed by 0.01 e in the median, and by about 0.3 e at most, in perchlorates, where our DFT code's match a calculation with all the electrons."}, "notes": ["Sites are numbered by element in the order of the structure's list, and are given only where an element's atoms differ by 0.05 e or more.", "A Bader charge is not an oxidation state: in a salt it's usually smaller, and in an alloy it also counts how the atoms share the space.", "Our own script averages the atoms' charges, and gives any maximum of the density on a bond between two like atoms of a non-metal or metalloid to those atoms.", "Electrons between the atoms, as in an electride, count as an atom's unless the density has a maximum there."], "values": {"mean_charges_e": {"Cu": 0.67, "Rh": 0.65, "S": -0.49}, "charges_of_unlike_sites_e": {"Cu1": 0.75, "Cu2": 0.62}, "mean_basin_volumes_Å3": {"Cu": 12.5, "Rh": 13.6, "S": 19.6}}, "structure": {"cell": {"a": 6.942, "c": 16.889}, "sites": [["Cu", "3a", 0, 0, 0], ["Cu", "6c", 0, 0, 0.3764], ["Rh", "9d", 0.5, 0, 0.5], ["S", "6c", 0, 0, 0.2407], ["S", "18h", 0.1551, 0.8449, 0.0866]], "relaxed_in": "r²SCAN", "starting_structure": "a calculated one from the Alexandria database"}, "ground_state": {"method": "r²SCAN", "program": "our DFT code", "energy_above_hull_meV_per_atom": 37, "magnetic_order": "none"}, "run_times": {"this_property": ["Our DFT code, r²SCAN single point with Bader charges (14 atoms, 7×7×7 k-mesh): 52 s on 4 vCPUs (Intel Xeon)."]}}